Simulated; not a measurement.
{"formula": "LaScGe", "space_group": "I4/mmm", "property": "magnetic ground state among collinear orders", "method": {"name": "r²SCAN", "program": "dft", "known_error": "On metals with no moment on V to Ni or in an f shell in our tests, it told rightly whether a magnet has a net moment or is an antiferromagnet in 4 of 7, gave moments to 7 of 18 that have no magnetic order, and made weak magnets' moments several times too large."}, "notes": ["The moments are spins alone, and a site's is that within a sphere whose radius is about 0.4 of its atom's shortest bond.", "The polarisation is averaged over about 0.1 eV.", "r²SCAN can give a metal moments that are too large, or that the real one lacks, and can choose the wrong order."], "caution": "Some of these results are doubtful; see the notes after them.", "structure": {"cell": {"a": 4.371, "c": 16.371}, "sites": [["La", "4e", 0, 0, 0.1771], ["Sc", "4c", 0, 0.5, 0], ["Ge", "4e", 0, 0, 0.3819]], "relaxed_in": "r²SCAN", "starting_structure": "a calculated one from the Materials Project"}, "values": {"magnetic_order": "ferromagnetic", "kind_of_order_is_decided_in_this_method": true, "net_moment_μB_per_formula_unit": 1.01, "magnetisation_T": 0.15, "site_moments_μB": {"La": 0.26, "Sc": 0.23, "Ge": -0.05}, "spin_polarisation_at_fermi_level_percent": 61, "list_of_orders": [{"order": "parallel spins", "energy_meV_per_magnetic_atom": 0}, {"order": "spins opposed in all of the La–La pairs at 5.80 Å (no moment on Sc)", "energy_meV_per_magnetic_atom": 10.2}, {"order": "no moments", "energy_meV_per_magnetic_atom": 44}]}, "ground_state": {"method": "r²SCAN", "program": "dft", "energy_above_hull_meV_per_atom": 0}, "notes_on_the_results": {"notes": ["By their coarse meshes of k-points, the list's energies can be several meV off.", "This is the lowest state found from 11 collinear starts. The list's distances and energies, per La or Sc atom, are from rougher runs with fewer k-points, on the structure relaxed from parallel spins. With the two compared states relaxed and with the full k-points, the best other state lies 9.5 meV per La or Sc atom higher."]}}